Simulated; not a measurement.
{"material": "amorphous La₁O₁.₀₉N₀.₂₇ on 4H-SiC", "family": "amorphous insulators on GaN and silicon carbide", "design": {"channel": "4H-SiC", "host": "La", "guest": null, "share": 0.5, "nitrogen": 0.2}, "what": "one periodic stack of amorphous La₁O₁.₀₉N₀.₂₇ and 4H-SiC(0001), with two interfaces", "formula": "La36C120H24N12O48Si120", "method": "Quenched from the melt with the learned potential PET-MAD, and partly relaxed in r²SCAN with the channel's inner planes held. The barriers use this stack's line-up, HSE06 edges for the channel, and dielectric-dependent PBE0 edges for the vibrating glass. The channel is two mirrored halves, whose backs are capped with hydrogen and face each other across a gap.", "check_against_measurements": {"summary": "Barriers for holes were compared with 18 photoemission values from three groups, mostly of simple oxides on GaN. A change of insulator within one group's values was 0.63 eV off, against 1.03 eV for predicting no change, but among the metal oxides alone it was hardly better than predicting no change. Barriers for electrons failed the same check (1.6 eV off, no better than no change), and oxynitrides, the interface's own dipole and the other properties are unchecked.", "properties": {"barrier for holes": {"bar": "missed, with an error in a change of 0.63 eV, where 0.5 was allowed and predicting no change gives 1.03", "least_change_taken_as_resolved": "0.65 eV"}}, "failed": {"barrier for electrons": "an error in a change of 1.63 eV, against a bar of 0.50 and 1.60 for predicting no change"}}, "known_limit": "Against 12 measured cases on GaN and SiC, ten of this method's conduction edges were within about 0.8 eV, as often high as low. MgO's was about 3 eV too low, and that of an oxide of Al and Ti 1.5 eV too high. So a change in the barrier for electrons between insulators was no better than predicting none.", "caveats": ["By our own rule, a cell is partly crystallised if its cations' strongest Bragg peak is over half a perfect crystal's. Glassy ones have 0.15 to 0.4 of it, and some lie between.", "The hybrid's gaps of these glasses can miss those of real films by about 2 eV either way. Silica's is 9.9 eV against a measured 8.9 (Afanas'ev and Stesmans, 2000), and MgO's barriers on GaN are 2.3 eV for holes and 0.1 for electrons, against a measured 1.2 and 2.8 (Supardan and colleagues, 2019)."], "quench_ps": 13.8, "partly_crystallised": false, "strongest_bragg_peak_of_the_cations": 0.368, "barriers_ev": {"electrons": -1.198, "holes": 1.269}, "r2scan_gap_at_one_k_point_ev": 0.721, "largest_force_left_ev_angstrom": 0.086, "structure_from_learned_potential": {"lattice_angstrom": [[9.228, 5.328, 0.0], [-9.228, 5.328, 0.0], [0.0, 0.0, 48.732]], "sites_fractional": [["Si", 0.9986, 0.495, 0.5641], ["Si", 0.1628, 0.8349, 0.563], ["Si", 0.0019, 0.0034, 0.5631], ["Si", 0.1747, 0.3375, 0.5625], ["Si", 0.3273, 0.6702, 0.5626], ["Si", 0.3388, 0.1719, 0.5615], ["Si", 0.5052, 0.4997, 0.5625], ["Si", 0.6597, 0.8324, 0.5654], ["Si", 0.4898, 0.995, 0.5615], ["Si", 0.6678, 0.3274, 0.5626], ["Si", 0.8327, 0.6665, 0.5645], ["Si", 0.835, 0.1645, 0.5625], ["C", 0.1605, 0.6659, 0.5498], ["C", 0.3282, 1.0, 0.5487], ["C", 0.1688, 0.1689, 0.5496], ["C", 0.3377, 0.5048, 0.5501], ["C", 0.4963, 0.832, 0.5495], ["C", 0.5052, 0.3351, 0.5488], ["C", 0.6682, 0.6692, 0.5506], ["C", 0.8315, 0.9972, 0.5505], ["C", 0.6655, 0.1612, 0.5496], ["C", 0.8334, 0.4991, 0.5509], ["C", 0.9969, 0.8338, 0.5503], ["C", 0.0026, 0.3322, 0.5501], ["Si", 0.1653, 0.6665, 0.511], ["Si", 0.332, 0.9996, 0.5105], ["Si", 0.1666, 0.1669, 0.5108], ["Si", 0.3343, 0.5011, 0.511], ["Si", 0.4997, 0.8328, 0.5109], ["Si", 0.5013, 0.3339, 0.5105], ["Si", 0.6673, 0.6676, 0.5115], ["Si", 0.8326, 0.999, 0.5113], ["Si", 0.6665, 0.1655, 0.5108], ["Si", 0.8335, 0.5003, 0.5114], ["Si", 0.999, 0.8332, 0.5112], ["Si", 0.0005, 0.3332, 0.511], ["C", 0.1667, 0.5, 0.4979], ["C", 0.3333, 0.8333, 0.4979], ["C", 0.1667, 1.0, 0.4979], ["C", 0.3333, 0.3333, 0.4979], ["C", 0.5, 0.6667, 0.4979], ["C", 0.5, 0.1667, 0.4979], ["C", 0.6667, 0.5, 0.4979], ["C", 0.8333, 0.8333, 0.4979], ["C", 0.6667, 1.0, 0.4979], ["C", 0.8333, 0.3333, 0.4979], ["C", 0.0, 0.6667, 0.4979], ["C", 0.0, 0.1667, 0.4979], ["Si", 0.1667, 0.5, 0.459], ["Si", 0.3333, 0.8333, 0.459], ["Si", 0.1667, 1.0, 0.459], ["Si", 0.3333, 0.3333, 0.459], ["Si", 0.5, 0.6667, 0.459], ["Si", 0.5, 0.1667, 0.459], ["Si", 0.6667, 0.5, 0.459], ["Si", 0.8333, 0.8333, 0.459], ["Si", 0.6667, 1.0, 0.459], ["Si", 0.8333, 0.3333, 0.459], ["Si", 0.0, 0.6667, 0.459], ["Si", 0.0, 0.1667, 0.459], ["C", 0.1667, 0.6667, 0.4461], ["C", 0.3333, 0.0, 0.4461], ["C", 0.1667, 0.1667, 0.4461], ["C", 0.3333, 0.5, 0.4461], ["C", 0.5, 0.8333, 0.4461], ["C", 0.5, 0.3333, 0.4461], ["C", 0.6667, 0.6667, 0.4461], ["C", 0.8333, 0.0, 0.4461], ["C", 0.6667, 0.1667, 0.4461], ["C", 0.8333, 0.5, 0.4461], ["C", 0.0, 0.8333, 0.4461], ["C", 0.0, 0.3333, 0.4461], ["Si", 0.1667, 0.6667, 0.4073], ["Si", 0.3333, 0.0, 0.4073], ["Si", 0.1667, 0.1667, 0.4073], ["Si", 0.3333, 0.5, 0.4073], ["Si", 0.5, 0.8333, 0.4073], ["Si", 0.5, 0.3333, 0.4073], ["Si", 0.6667, 0.6667, 0.4073], ["Si", 0.8333, 0.0, 0.4073], ["Si", 0.6667, 0.1667, 0.4073], ["Si", 0.8333, 0.5, 0.4073], ["Si", 0.0, 0.8333, 0.4073], ["Si", 0.0, 0.3333, 0.4073], ["C", 1.0, 0.5, 0.3945], ["C", 0.1667, 0.8333, 0.3945], ["C", 0.0, 0.0, 0.3945], ["C", 0.1667, 0.3333, 0.3945], ["C", 0.3333, 0.6667, 0.3945], ["C", 0.3333, 0.1667, 0.3945], ["C", 0.5, 0.5, 0.3945], ["C", 0.6667, 0.8333, 0.3945], ["C", 0.5, 1.0, 0.3945], ["C", 0.6667, 0.3333, 0.3945], ["C", 0.8333, 0.6667, 0.3945], ["C", 0.8333, 0.1667, 0.3945], ["Si", 1.0, 0.5, 0.3557], ["Si", 0.1667, 0.8333, 0.3557], ["Si", 0.0, 0.0, 0.3557], ["Si", 0.1667, 0.3333, 0.3557], ["Si", 0.3333, 0.6667, 0.3557], ["Si", 0.3333, 0.1667, 0.3557], ["Si", 0.5, 0.5, 0.3557], ["Si", 0.6667, 0.8333, 0.3557], ["Si", 0.5, 1.0, 0.3557], ["Si", 0.6667, 0.3333, 0.3557], ["Si", 0.8333, 0.6667, 0.3557], ["Si", 0.8333, 0.1667, 0.3557], ["C", 0.1667, 0.6667, 0.3427], ["C", 0.3333, 0.0, 0.3427], ["C", 0.1667, 0.1667, 0.3427], ["C", 0.3333, 0.5, 0.3427], ["C", 0.5, 0.8333, 0.3427], ["C", 0.5, 0.3333, 0.3427], ["C", 0.6667, 0.6667, 0.3427], ["C", 0.8333, 0.0, 0.3427], ["C", 0.6667, 0.1667, 0.3427], ["C", 0.8333, 0.5, 0.3427], ["C", 0.0, 0.8333, 0.3427], ["C", 0.0, 0.3333, 0.3427], ["H", 0.1667, 0.6667, 0.3208], ["H", 0.3333, 0.0, 0.3208], ["H", 0.1667, 0.1667, 0.3208], ["H", 0.3333, 0.5, 0.3208], ["H", 0.5, 0.8333, 0.3208], ["H", 0.5, 0.3333, 0.3208], ["H", 0.6667, 0.6667, 0.3208], ["H", 0.8333, 0.0, 0.3208], ["H", 0.6667, 0.1667, 0.3208], ["H", 0.8333, 0.5, 0.3208], ["H", 0.0, 0.8333, 0.3208], ["H", 0.0, 0.3333, 0.3208], ["Si", 0.9798, 0.4804, 0.002], ["Si", 0.1596, 0.8287, 0.999], ["Si", 0.0044, 0.0086, 0.9987], ["Si", 0.1622, 0.3378, 0.9982], ["Si", 0.3319, 0.6673, 0.9968], ["Si", 0.3407, 0.164, 0.999], ["Si", 0.4988, 0.4983, 0.9963], ["Si", 0.6701, 0.8353, 0.9999], ["Si", 0.5163, 0.0045, 0.9984], ["Si", 0.6888, 0.3348, 0.0027], ["Si", 0.8297, 0.6643, 0.0013], ["Si", 0.8346, 0.194, 0.0037], ["C", 0.1591, 0.6594, 0.0102], ["C", 0.3356, 0.9941, 0.0112], ["C", 0.1734, 0.1716, 0.0114], ["C", 0.3339, 0.5015, 0.0108], ["C", 0.5002, 0.8313, 0.0118], ["C", 0.5091, 0.3343, 0.0104], ["C", 0.6642, 0.6662, 0.0125], ["C", 0.8361, 0.0123, 0.0109], ["C", 0.6628, 0.1647, 0.0168], ["C", 0.8348, 0.5072, 0.0164], ["C", 0.9976, 0.8371, 0.0122], ["C", 0.0068, 0.3366, 0.0166], ["Si", 0.1653, 0.6648, 0.0507], ["Si", 0.334, 0.9988, 0.0507], ["Si", 0.168, 0.1678, 0.0508], ["Si", 0.3337, 0.5007, 0.0503], ["Si", 0.4995, 0.8323, 0.0509], ["Si", 0.5019, 0.3339, 0.0507], ["Si", 0.6651, 0.6659, 0.0513], ["Si", 0.834, 0.0027, 0.0511], ["Si", 0.6652, 0.1658, 0.0537], ["Si", 0.8335, 0.5013, 0.0535], ["Si", 0.9999, 0.8345, 0.0513], ["Si", 0.0018, 0.334, 0.0535], ["C", 0.1667, 0.5, 0.0645], ["C", 0.3333, 0.8333, 0.0645], ["C", 0.1667, 1.0, 0.0645], ["C", 0.3333, 0.3333, 0.0645], ["C", 0.5, 0.6667, 0.0645], ["C", 0.5, 0.1667, 0.0645], ["C", 0.6667, 0.5, 0.0645], ["C", 0.8333, 0.8333, 0.0645], ["C", 0.6667, 1.0, 0.0645], ["C", 0.8333, 0.3333, 0.0645], ["C", 0.0, 0.6667, 0.0645], ["C", 0.0, 0.1667, 0.0645], ["Si", 0.1667, 0.5, 0.1033], ["Si", 0.3333, 0.8333, 0.1033], ["Si", 0.1667, 1.0, 0.1033], ["Si", 0.3333, 0.3333, 0.1033], ["Si", 0.5, 0.6667, 0.1033], ["Si", 0.5, 0.1667, 0.1033], ["Si", 0.6667, 0.5, 0.1033], ["Si", 0.8333, 0.8333, 0.1033], ["Si", 0.6667, 1.0, 0.1033], ["Si", 0.8333, 0.3333, 0.1033], ["Si", 0.0, 0.6667, 0.1033], ["Si", 0.0, 0.1667, 0.1033], ["C", 0.1667, 0.6667, 0.1163], ["C", 0.3333, 0.0, 0.1163], ["C", 0.1667, 0.1667, 0.1163], ["C", 0.3333, 0.5, 0.1163], ["C", 0.5, 0.8333, 0.1163], ["C", 0.5, 0.3333, 0.1163], ["C", 0.6667, 0.6667, 0.1163], ["C", 0.8333, 0.0, 0.1163], ["C", 0.6667, 0.1667, 0.1163], ["C", 0.8333, 0.5, 0.1163], ["C", 0.0, 0.8333, 0.1163], ["C", 0.0, 0.3333, 0.1163], ["Si", 0.1667, 0.6667, 0.155], ["Si", 0.3333, 0.0, 0.155], ["Si", 0.1667, 0.1667, 0.155], ["Si", 0.3333, 0.5, 0.155], ["Si", 0.5, 0.8333, 0.155], ["Si", 0.5, 0.3333, 0.155], ["Si", 0.6667, 0.6667, 0.155], ["Si", 0.8333, 0.0, 0.155], ["Si", 0.6667, 0.1667, 0.155], ["Si", 0.8333, 0.5, 0.155], ["Si", 0.0, 0.8333, 0.155], ["Si", 0.0, 0.3333, 0.155], ["C", 1.0, 0.5, 0.1678], ["C", 0.1667, 0.8333, 0.1678], ["C", 0.0, 0.0, 0.1678], ["C", 0.1667, 0.3333, 0.1678], ["C", 0.3333, 0.6667, 0.1678], ["C", 0.3333, 0.1667, 0.1678], ["C", 0.5, 0.5, 0.1678], ["C", 0.6667, 0.8333, 0.1678], ["C", 0.5, 1.0, 0.1678], ["C", 0.6667, 0.3333, 0.1678], ["C", 0.8333, 0.6667, 0.1678], ["C", 0.8333, 0.1667, 0.1678], ["Si", 1.0, 0.5, 0.2067], ["Si", 0.1667, 0.8333, 0.2067], ["Si", 0.0, 0.0, 0.2067], ["Si", 0.1667, 0.3333, 0.2067], ["Si", 0.3333, 0.6667, 0.2067], ["Si", 0.3333, 0.1667, 0.2067], ["Si", 0.5, 0.5, 0.2067], ["Si", 0.6667, 0.8333, 0.2067], ["Si", 0.5, 1.0, 0.2067], ["Si", 0.6667, 0.3333, 0.2067], ["Si", 0.8333, 0.6667, 0.2067], ["Si", 0.8333, 0.1667, 0.2067], ["C", 0.1667, 0.6667, 0.2196], ["C", 0.3333, 0.0, 0.2196], ["C", 0.1667, 0.1667, 0.2196], ["C", 0.3333, 0.5, 0.2196], ["C", 0.5, 0.8333, 0.2196], ["C", 0.5, 0.3333, 0.2196], ["C", 0.6667, 0.6667, 0.2196], ["C", 0.8333, 0.0, 0.2196], ["C", 0.6667, 0.1667, 0.2196], ["C", 0.8333, 0.5, 0.2196], ["C", 0.0, 0.8333, 0.2196], ["C", 0.0, 0.3333, 0.2196], ["H", 0.1667, 0.6667, 0.2416], ["H", 0.3333, 0.0, 0.2416], ["H", 0.1667, 0.1667, 0.2416], ["H", 0.3333, 0.5, 0.2416], ["H", 0.5, 0.8333, 0.2416], ["H", 0.5, 0.3333, 0.2416], ["H", 0.6667, 0.6667, 0.2416], ["H", 0.8333, 0.0, 0.2416], ["H", 0.6667, 0.1667, 0.2416], ["H", 0.8333, 0.5, 0.2416], ["H", 0.0, 0.8333, 0.2416], ["H", 0.0, 0.3333, 0.2416], ["La", 0.2439, 0.2459, 0.9367], ["O", 0.6713, 0.3081, 0.5959], ["La", 0.3605, 0.9543, 0.9409], ["La", 0.1008, 0.6588, 0.6302], ["La", 0.4273, 0.6052, 0.6228], ["N", 0.1216, 0.3393, 0.9643], ["La", 0.5276, 0.0794, 0.8065], ["O", 0.8183, 0.9232, 0.7242], ["O", 0.2456, 0.233, 0.86], ["La", 0.8238, 0.8461, 0.626], ["O", 0.7443, 0.2007, 0.7809], ["N", 0.4582, 0.9184, 0.7719], ["La", 0.38, 0.1156, 0.8744], ["O", 0.3558, 0.1891, 0.5945], ["La", 0.1098, 0.3766, 0.8568], ["N", 0.6456, 0.8308, 0.6009], ["O", 0.1663, 0.6386, 0.7857], ["La", 0.6329, 0.0784, 0.6229], ["O", 0.282, 0.9858, 0.8293], ["O", 0.8599, 0.5747, 0.7899], ["O", 0.9982, 0.4793, 0.5976], ["La", 0.0015, 0.0399, 0.8805], ["O", 0.2311, 0.3034, 0.7169], ["La", 0.8216, 0.7449, 0.7545], ["O", 0.9615, 0.8296, 0.8562], ["N", 0.8349, 0.3378, 0.9777], ["O", 0.6861, 0.5564, 0.7246], ["La", 0.8567, 0.5971, 0.8739], ["La", 0.2471, 0.8052, 0.741], ["O", 0.1876, 0.4985, 0.6529], ["O", 0.4094, 0.9282, 0.8948], ["O", 0.2424, 0.8828, 0.6553], ["La", 0.6187, 0.4675, 0.8055], ["N", 0.3953, 0.748, 0.7129], ["N", 0.0231, 0.5305, 0.7259], ["O", 0.8329, 0.6665, 0.5988], ["O", 0.6277, 0.65, 0.6538], ["La", 0.4265, 0.2558, 0.736], ["O", 0.6248, 0.9483, 0.6668], ["O", 0.678, 0.6193, 0.8437], ["N", 0.5695, 0.0315, 0.9647], ["O", 0.692, 0.8413, 0.9666], ["La", 0.3506, 0.745, 0.864], ["O", 0.1975, 0.3496, 0.5965], ["La", 0.9478, 0.8047, 0.9353], ["La", 0.0339, 0.2795, 0.6272], ["O", 0.8429, 0.1642, 0.5967], ["O", 0.9605, 0.5929, 0.9162], ["O", 0.8215, 0.6348, 0.9684], ["La", 0.0783, 0.7546, 0.8158], ["La", 0.6174, 0.7694, 0.6932], ["La", 0.1876, 0.1319, 0.8125], ["O", 0.003, 0.015, 0.9648], ["La", 0.0758, 0.0712, 0.7023], ["La", 0.7777, 0.8552, 0.8244], ["La", 0.4822, 0.4723, 0.8721], ["O", 0.8236, 0.9368, 0.9141], ["O", 0.0879, 0.6014, 0.8541], ["O", 0.5466, 0.2076, 0.6531], ["O", 0.3298, 0.5764, 0.8991], ["N", 0.6829, 0.5959, 0.9073], ["O", 0.5637, 0.3157, 0.8472], ["O", 0.4149, 0.2452, 0.7865], ["La", 0.9486, 0.439, 0.7691], ["O", 0.154, 0.8401, 0.5967], ["La", 0.2221, 0.0444, 0.6258], ["O", 0.3084, 0.6751, 0.596], ["N", 0.6491, 0.6999, 0.7879], ["O", 0.9804, 0.1359, 0.8363], ["O", 0.4618, 0.9841, 0.5945], ["O", 0.453, 0.2895, 0.9086], ["O", 0.3308, 0.6801, 0.9627], ["La", 0.5393, 0.6874, 0.9329], ["O", 0.996, 0.9085, 0.7964], ["N", 0.2518, 0.0206, 0.7205], ["O", 0.1645, 0.0177, 0.9105], ["La", 0.2067, 0.5054, 0.7006], ["O", 0.5148, 0.4946, 0.5962], ["La", 0.6657, 0.0485, 0.7426], ["La", 0.6535, 0.4225, 0.9392], ["La", 0.792, 0.4438, 0.7001], ["O", 0.8733, 0.5268, 0.6561], ["O", 0.0509, 0.0964, 0.6556], ["La", 0.4417, 0.0101, 0.6835], ["O", 0.3477, 0.1535, 0.9655], ["O", 0.535, 0.867, 0.8292], ["O", 0.1445, 0.8222, 0.9654], ["O", 0.0113, 0.0137, 0.5971], ["O", 0.3359, 0.5366, 0.8379], ["N", 0.6107, 0.2065, 0.7199], ["La", 0.1129, 0.5008, 0.9321], ["La", 0.6595, 0.443, 0.6293], ["N", 0.4941, 0.4903, 0.9611], ["La", 0.421, 0.6966, 0.7924], ["La", 0.8213, 0.0829, 0.9464], ["O", 0.0426, 0.2833, 0.9026]]}, "structure_after_r2scan": {"lattice_angstrom": [[9.228, 5.328, 0.0], [-9.228, 5.328, 0.0], [0.0, 0.0, 48.732]], "sites_fractional": [["Si", 0.9984, 0.4933, 0.5624], ["Si", 0.1603, 0.8294, 0.5626], ["Si", 0.0005, 0.0013, 0.5629], ["Si", 0.1732, 0.3367, 0.5617], ["Si", 0.3272, 0.6688, 0.5616], ["Si", 0.3376, 0.1723, 0.562], ["Si", 0.5024, 0.5003, 0.5624], ["Si", 0.6606, 0.8332, 0.565], ["Si", 0.4891, 0.9948, 0.561], ["Si", 0.6675, 0.3276, 0.5621], ["Si", 0.8316, 0.6621, 0.5637], ["Si", 0.8336, 0.1642, 0.5619], ["C", 0.1607, 0.6642, 0.549], ["C", 0.3265, 0.9991, 0.5491], ["C", 0.1677, 0.1674, 0.5496], ["C", 0.3364, 0.5038, 0.5495], ["C", 0.4966, 0.8321, 0.5493], ["C", 0.5039, 0.3353, 0.5491], ["C", 0.6674, 0.6682, 0.5507], ["C", 0.8314, 0.9971, 0.5503], ["C", 0.6641, 0.1609, 0.5494], ["C", 0.8328, 0.497, 0.55], ["C", 0.9958, 0.8316, 0.5502], ["C", 0.0014, 0.3301, 0.5493], ["Si", 0.1653, 0.6663, 0.5106], ["Si", 0.3315, 0.9996, 0.5106], ["Si", 0.1665, 0.1664, 0.5108], ["Si", 0.3342, 0.501, 0.5107], ["Si", 0.4999, 0.8329, 0.5108], ["Si", 0.501, 0.3339, 0.5106], ["Si", 0.6671, 0.6675, 0.5115], ["Si", 0.8326, 0.9988, 0.5112], ["Si", 0.6662, 0.1653, 0.5107], ["Si", 0.8332, 0.4999, 0.5111], ["Si", 0.9988, 0.8329, 0.5112], ["Si", 0.0003, 0.3325, 0.5107], ["C", 0.1667, 0.5, 0.4979], ["C", 0.3333, 0.8333, 0.4979], ["C", 0.1667, 1.0, 0.4979], ["C", 0.3333, 0.3333, 0.4979], ["C", 0.5, 0.6667, 0.4979], ["C", 0.5, 0.1667, 0.4979], ["C", 0.6667, 0.5, 0.4979], ["C", 0.8333, 0.8333, 0.4979], ["C", 0.6667, 1.0, 0.4979], ["C", 0.8333, 0.3333, 0.4979], ["C", 0.0, 0.6667, 0.4979], ["C", 0.0, 0.1667, 0.4979], ["Si", 0.1667, 0.5, 0.459], ["Si", 0.3333, 0.8333, 0.459], ["Si", 0.1667, 1.0, 0.459], ["Si", 0.3333, 0.3333, 0.459], ["Si", 0.5, 0.6667, 0.459], ["Si", 0.5, 0.1667, 0.459], ["Si", 0.6667, 0.5, 0.459], ["Si", 0.8333, 0.8333, 0.459], ["Si", 0.6667, 1.0, 0.459], ["Si", 0.8333, 0.3333, 0.459], ["Si", 0.0, 0.6667, 0.459], ["Si", 0.0, 0.1667, 0.459], ["C", 0.1667, 0.6667, 0.4461], ["C", 0.3333, 0.0, 0.4461], ["C", 0.1667, 0.1667, 0.4461], ["C", 0.3333, 0.5, 0.4461], ["C", 0.5, 0.8333, 0.4461], ["C", 0.5, 0.3333, 0.4461], ["C", 0.6667, 0.6667, 0.4461], ["C", 0.8333, 0.0, 0.4461], ["C", 0.6667, 0.1667, 0.4461], ["C", 0.8333, 0.5, 0.4461], ["C", 0.0, 0.8333, 0.4461], ["C", 0.0, 0.3333, 0.4461], ["Si", 0.1667, 0.6667, 0.4073], ["Si", 0.3333, 0.0, 0.4073], ["Si", 0.1667, 0.1667, 0.4073], ["Si", 0.3333, 0.5, 0.4073], ["Si", 0.5, 0.8333, 0.4073], ["Si", 0.5, 0.3333, 0.4073], ["Si", 0.6667, 0.6667, 0.4073], ["Si", 0.8333, 0.0, 0.4073], ["Si", 0.6667, 0.1667, 0.4073], ["Si", 0.8333, 0.5, 0.4073], ["Si", 0.0, 0.8333, 0.4073], ["Si", 0.0, 0.3333, 0.4073], ["C", 1.0, 0.5, 0.3945], ["C", 0.1667, 0.8333, 0.3945], ["C", 0.0, 0.0, 0.3945], ["C", 0.1667, 0.3333, 0.3945], ["C", 0.3333, 0.6667, 0.3945], ["C", 0.3333, 0.1667, 0.3945], ["C", 0.5, 0.5, 0.3945], ["C", 0.6667, 0.8333, 0.3945], ["C", 0.5, 1.0, 0.3945], ["C", 0.6667, 0.3333, 0.3945], ["C", 0.8333, 0.6667, 0.3945], ["C", 0.8333, 0.1667, 0.3945], ["Si", 1.0, 0.5, 0.3557], ["Si", 0.1667, 0.8333, 0.3557], ["Si", 0.0, 0.0, 0.3557], ["Si", 0.1667, 0.3333, 0.3557], ["Si", 0.3333, 0.6667, 0.3557], ["Si", 0.3333, 0.1667, 0.3557], ["Si", 0.5, 0.5, 0.3557], ["Si", 0.6667, 0.8333, 0.3557], ["Si", 0.5, 1.0, 0.3557], ["Si", 0.6667, 0.3333, 0.3557], ["Si", 0.8333, 0.6667, 0.3557], ["Si", 0.8333, 0.1667, 0.3557], ["C", 0.1667, 0.6667, 0.3427], ["C", 0.3333, 0.0, 0.3427], ["C", 0.1667, 0.1667, 0.3427], ["C", 0.3333, 0.5, 0.3427], ["C", 0.5, 0.8333, 0.3427], ["C", 0.5, 0.3333, 0.3427], ["C", 0.6667, 0.6667, 0.3427], ["C", 0.8333, 0.0, 0.3427], ["C", 0.6667, 0.1667, 0.3427], ["C", 0.8333, 0.5, 0.3427], ["C", 0.0, 0.8333, 0.3427], ["C", 0.0, 0.3333, 0.3427], ["H", 0.1667, 0.6667, 0.3208], ["H", 0.3333, 0.0, 0.3208], ["H", 0.1667, 0.1667, 0.3208], ["H", 0.3333, 0.5, 0.3208], ["H", 0.5, 0.8333, 0.3208], ["H", 0.5, 0.3333, 0.3208], ["H", 0.6667, 0.6667, 0.3208], ["H", 0.8333, 0.0, 0.3208], ["H", 0.6667, 0.1667, 0.3208], ["H", 0.8333, 0.5, 0.3208], ["H", 0.0, 0.8333, 0.3208], ["H", 0.0, 0.3333, 0.3208], ["Si", 0.9795, 0.4795, 0.0022], ["Si", 0.1589, 0.8276, 0.9989], ["Si", 0.0034, 0.0068, 0.9986], ["Si", 0.1607, 0.3368, 0.9983], ["Si", 0.3321, 0.6677, 0.9968], ["Si", 0.3398, 0.1633, 0.9989], ["Si", 0.4965, 0.4976, 0.9963], ["Si", 0.6695, 0.8332, 0.9998], ["Si", 0.5176, 0.0051, 0.9984], ["Si", 0.6885, 0.3336, 0.0029], ["Si", 0.8274, 0.6607, 0.0014], ["Si", 0.8351, 0.1923, 0.0041], ["C", 0.1597, 0.6595, 0.0102], ["C", 0.3354, 0.994, 0.0108], ["C", 0.1725, 0.1704, 0.0111], ["C", 0.3326, 0.5012, 0.0108], ["C", 0.5007, 0.8314, 0.0116], ["C", 0.5081, 0.3336, 0.0101], ["C", 0.6632, 0.6644, 0.0125], ["C", 0.8356, 0.0103, 0.0108], ["C", 0.6631, 0.164, 0.0168], ["C", 0.8345, 0.5053, 0.0164], ["C", 0.9963, 0.8348, 0.0119], ["C", 0.0065, 0.3359, 0.0167], ["Si", 0.1649, 0.6642, 0.0507], ["Si", 0.3339, 0.9985, 0.0506], ["Si", 0.168, 0.1676, 0.0507], ["Si", 0.3335, 0.5006, 0.0504], ["Si", 0.4994, 0.8322, 0.0509], ["Si", 0.5023, 0.3338, 0.0507], ["Si", 0.6647, 0.6655, 0.0513], ["Si", 0.8338, 0.0028, 0.0512], ["Si", 0.6651, 0.1655, 0.0538], ["Si", 0.8335, 0.5011, 0.0535], ["Si", 0.9995, 0.834, 0.0512], ["Si", 0.0019, 0.3339, 0.0536], ["C", 0.1667, 0.5, 0.0645], ["C", 0.3333, 0.8333, 0.0645], ["C", 0.1667, 1.0, 0.0645], ["C", 0.3333, 0.3333, 0.0645], ["C", 0.5, 0.6667, 0.0645], ["C", 0.5, 0.1667, 0.0645], ["C", 0.6667, 0.5, 0.0645], ["C", 0.8333, 0.8333, 0.0645], ["C", 0.6667, 1.0, 0.0645], ["C", 0.8333, 0.3333, 0.0645], ["C", 0.0, 0.6667, 0.0645], ["C", 0.0, 0.1667, 0.0645], ["Si", 0.1667, 0.5, 0.1033], ["Si", 0.3333, 0.8333, 0.1033], ["Si", 0.1667, 1.0, 0.1033], ["Si", 0.3333, 0.3333, 0.1033], ["Si", 0.5, 0.6667, 0.1033], ["Si", 0.5, 0.1667, 0.1033], ["Si", 0.6667, 0.5, 0.1033], ["Si", 0.8333, 0.8333, 0.1033], ["Si", 0.6667, 1.0, 0.1033], ["Si", 0.8333, 0.3333, 0.1033], ["Si", 0.0, 0.6667, 0.1033], ["Si", 0.0, 0.1667, 0.1033], ["C", 0.1667, 0.6667, 0.1163], ["C", 0.3333, 0.0, 0.1163], ["C", 0.1667, 0.1667, 0.1163], ["C", 0.3333, 0.5, 0.1163], ["C", 0.5, 0.8333, 0.1163], ["C", 0.5, 0.3333, 0.1163], ["C", 0.6667, 0.6667, 0.1163], ["C", 0.8333, 0.0, 0.1163], ["C", 0.6667, 0.1667, 0.1163], ["C", 0.8333, 0.5, 0.1163], ["C", 0.0, 0.8333, 0.1163], ["C", 0.0, 0.3333, 0.1163], ["Si", 0.1667, 0.6667, 0.155], ["Si", 0.3333, 0.0, 0.155], ["Si", 0.1667, 0.1667, 0.155], ["Si", 0.3333, 0.5, 0.155], ["Si", 0.5, 0.8333, 0.155], ["Si", 0.5, 0.3333, 0.155], ["Si", 0.6667, 0.6667, 0.155], ["Si", 0.8333, 0.0, 0.155], ["Si", 0.6667, 0.1667, 0.155], ["Si", 0.8333, 0.5, 0.155], ["Si", 0.0, 0.8333, 0.155], ["Si", 0.0, 0.3333, 0.155], ["C", 1.0, 0.5, 0.1678], ["C", 0.1667, 0.8333, 0.1678], ["C", 0.0, 0.0, 0.1678], ["C", 0.1667, 0.3333, 0.1678], ["C", 0.3333, 0.6667, 0.1678], ["C", 0.3333, 0.1667, 0.1678], ["C", 0.5, 0.5, 0.1678], ["C", 0.6667, 0.8333, 0.1678], ["C", 0.5, 1.0, 0.1678], ["C", 0.6667, 0.3333, 0.1678], ["C", 0.8333, 0.6667, 0.1678], ["C", 0.8333, 0.1667, 0.1678], ["Si", 1.0, 0.5, 0.2067], ["Si", 0.1667, 0.8333, 0.2067], ["Si", 0.0, 0.0, 0.2067], ["Si", 0.1667, 0.3333, 0.2067], ["Si", 0.3333, 0.6667, 0.2067], ["Si", 0.3333, 0.1667, 0.2067], ["Si", 0.5, 0.5, 0.2067], ["Si", 0.6667, 0.8333, 0.2067], ["Si", 0.5, 1.0, 0.2067], ["Si", 0.6667, 0.3333, 0.2067], ["Si", 0.8333, 0.6667, 0.2067], ["Si", 0.8333, 0.1667, 0.2067], ["C", 0.1667, 0.6667, 0.2196], ["C", 0.3333, 0.0, 0.2196], ["C", 0.1667, 0.1667, 0.2196], ["C", 0.3333, 0.5, 0.2196], ["C", 0.5, 0.8333, 0.2196], ["C", 0.5, 0.3333, 0.2196], ["C", 0.6667, 0.6667, 0.2196], ["C", 0.8333, 0.0, 0.2196], ["C", 0.6667, 0.1667, 0.2196], ["C", 0.8333, 0.5, 0.2196], ["C", 0.0, 0.8333, 0.2196], ["C", 0.0, 0.3333, 0.2196], ["H", 0.1667, 0.6667, 0.2416], ["H", 0.3333, 0.0, 0.2416], ["H", 0.1667, 0.1667, 0.2416], ["H", 0.3333, 0.5, 0.2416], ["H", 0.5, 0.8333, 0.2416], ["H", 0.5, 0.3333, 0.2416], ["H", 0.6667, 0.6667, 0.2416], ["H", 0.8333, 0.0, 0.2416], ["H", 0.6667, 0.1667, 0.2416], ["H", 0.8333, 0.5, 0.2416], ["H", 0.0, 0.8333, 0.2416], ["H", 0.0, 0.3333, 0.2416], ["La", 0.2318, 0.2351, 0.9371], ["O", 0.6712, 0.3101, 0.5955], ["La", 0.361, 0.9519, 0.9416], ["La", 0.0523, 0.6226, 0.6302], ["La", 0.4141, 0.6086, 0.6241], ["N", 0.119, 0.3365, 0.9641], ["La", 0.5113, 0.0572, 0.8085], ["O", 0.7947, 0.9127, 0.7243], ["O", 0.2242, 0.2165, 0.8607], ["La", 0.8154, 0.8204, 0.6252], ["O", 0.7163, 0.1904, 0.7806], ["N", 0.4409, 0.9035, 0.7717], ["La", 0.3487, 0.0882, 0.8748], ["O", 0.3545, 0.1928, 0.5953], ["La", 0.0956, 0.3632, 0.8572], ["N", 0.6483, 0.8363, 0.6007], ["O", 0.1502, 0.622, 0.7857], ["La", 0.627, 0.052, 0.6226], ["O", 0.2625, 0.9621, 0.8289], ["O", 0.8423, 0.5564, 0.7881], ["O", 0.998, 0.4743, 0.5957], ["La", 0.9782, 0.0293, 0.8809], ["O", 0.1993, 0.2596, 0.7141], ["La", 0.8126, 0.7432, 0.7552], ["O", 0.9496, 0.8217, 0.8559], ["N", 0.8356, 0.336, 0.9777], ["O", 0.6907, 0.5821, 0.7208], ["La", 0.8529, 0.594, 0.8756], ["La", 0.2238, 0.7701, 0.7412], ["O", 0.1654, 0.477, 0.6524], ["O", 0.3941, 0.9108, 0.895], ["O", 0.1922, 0.8418, 0.657], ["La", 0.5993, 0.4452, 0.8044], ["N", 0.3608, 0.6997, 0.7134], ["N", 0.9889, 0.4866, 0.7265], ["O", 0.8311, 0.6539, 0.5981], ["O", 0.6068, 0.6238, 0.6544], ["La", 0.378, 0.2046, 0.736], ["O", 0.5705, 0.8983, 0.6649], ["O", 0.6692, 0.5935, 0.8431], ["N", 0.5714, 0.0336, 0.9643], ["O", 0.6911, 0.8373, 0.9665], ["La", 0.3358, 0.7258, 0.8647], ["O", 0.1965, 0.3508, 0.5955], ["La", 0.9431, 0.7995, 0.9369], ["La", 0.0312, 0.252, 0.6251], ["O", 0.8379, 0.1638, 0.5961], ["O", 0.9654, 0.5953, 0.9162], ["O", 0.8146, 0.626, 0.9684], ["La", 0.0577, 0.7347, 0.8156], ["La", 0.5928, 0.7335, 0.6946], ["La", 0.1706, 0.1151, 0.8134], ["O", 0.0029, 0.014, 0.9645], ["La", 0.0403, 0.0276, 0.7003], ["La", 0.7602, 0.8322, 0.8252], ["La", 0.4693, 0.4501, 0.8721], ["O", 0.8005, 0.9238, 0.9142], ["O", 0.0754, 0.5883, 0.853], ["O", 0.4704, 0.1421, 0.649], ["O", 0.3241, 0.5611, 0.899], ["N", 0.6687, 0.5795, 0.9068], ["O", 0.5246, 0.2785, 0.844], ["O", 0.3795, 0.2371, 0.7858], ["La", 0.9328, 0.4151, 0.7706], ["O", 0.1462, 0.8219, 0.5964], ["La", 0.2234, 0.0209, 0.6245], ["O", 0.3105, 0.6745, 0.5949], ["N", 0.6326, 0.6847, 0.7881], ["O", 0.9622, 0.1289, 0.836], ["O", 0.4604, 0.9857, 0.5943], ["O", 0.4415, 0.2686, 0.9079], ["O", 0.33, 0.6812, 0.9625], ["La", 0.5392, 0.6861, 0.9325], ["O", 0.9769, 0.8921, 0.7964], ["N", 0.209, 0.9734, 0.7224], ["O", 0.1441, 0.0069, 0.9097], ["La", 0.1742, 0.4656, 0.6999], ["O", 0.5072, 0.5003, 0.5965], ["La", 0.643, 0.0388, 0.7422], ["La", 0.6354, 0.4097, 0.9405], ["La", 0.7642, 0.4286, 0.7006], ["O", 0.8205, 0.4699, 0.6555], ["O", 0.0218, 0.0554, 0.6545], ["La", 0.4019, 0.9652, 0.6821], ["O", 0.3488, 0.1546, 0.965], ["O", 0.519, 0.8499, 0.8295], ["O", 0.1429, 0.8196, 0.9651], ["O", 0.0072, 0.009, 0.5971], ["O", 0.3221, 0.5205, 0.8377], ["N", 0.5746, 0.1803, 0.7176], ["La", 0.1116, 0.5014, 0.9338], ["La", 0.6001, 0.3942, 0.6283], ["N", 0.488, 0.4874, 0.9608], ["La", 0.4066, 0.6815, 0.7924], ["La", 0.8174, 0.081, 0.9468], ["O", 0.0239, 0.2662, 0.9031]]}, "definitions": "The barrier for holes is the channel's valence edge less the insulator's, and that for electrons is the insulator's conduction edge less the channel's. By our own rule, the glass's valence edge passes over one filled level for every 20 anions, which in oxides usually puts it 0.2 to 0.7 eV under the highest, and with nitrogen can put it further. Its conduction edge passes over up to as many empty levels that are spread over fewer than ten atoms.", "run_times": ["r²SCAN and HSE06 on the channel's crystal (8 atoms): 8 s on 16 vCPUs (Intel Xeon).", "melt, quench and vibrations of the glass with PET-MAD, 6 runs (92 atoms): 1,346 to 2,414 s each on 4 vCPUs (AMD EPYC).", "r²SCAN relaxation of the glass in the DFT code, 6 runs (92 atoms): 142 to 926 s each on 16 vCPUs (AMD EPYC, Intel Xeon).", "levels of the glass in the DFT code, once with HSE06 and twice with dielectric-dependent PBE0, 6 runs (92 atoms): 283 to 610 s each on 16 vCPUs (AMD EPYC, Intel Xeon).", "melt and quench of the insulator on the channel with PET-MAD, 10 runs (264 atoms): 1,027 to 1,614 s each on 16 vCPUs (AMD EPYC).", "r²SCAN relaxation of the stack in the DFT code, 10 runs (360 atoms): 288 to 1,242 s each on 16 vCPUs (AMD EPYC, Intel Xeon)."]}